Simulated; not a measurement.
{"material": "amorphous As₃₈Ge₂₂Te₄₀", "nominal_atomic_percent": {"As": 38.0, "Ge": 22.0, "Te": 40.0}, "how_its_cells_were_made": "A learned potential (a NEP) cooled 6 melts of about 100 atoms (starting temperature 1200 K) at 0.7 K/ps, under 0.3 GPa, and another, PET-MAD, annealed them. VASP, in r²SCAN+rVV10 without spin, then relaxed each glass's atoms and volume at 0 K. The melts were cooled under a load, which was chosen to bring six trial glasses near their measured densities. So fast a quench leaves more disorder than a real glass has, and the composition may really crystallise or unmix.", "cell": "Number 2 of 6. One cell's values scatter about the glass's.", "atoms_in_the_cell": {"As": 38, "Ge": 22, "Te": 40}, "structure": {"method": "A learned potential's quench, last relaxed in r²SCAN+rVV10 by our DFT code.", "cubic_cell_side_angstrom": 14.503, "positions_angstrom": {"As": [[1.98, 13.29, 1.07], [3.21, 4.21, 1.83], [2.9, 9.91, 5.98], [6.06, 8.62, 12.61], [6.72, 5.29, 14.01], [3.24, 6.51, 8.01], [1.74, 0.46, 8.39], [7.78, 10.57, 3.81], [6.68, 8.5, 4.7], [7.24, 7.88, 8.75], [0.39, 10.47, 2.37], [4.22, 8.49, 4.39], [1.52, 12.52, 3.42], [1.5, 2.39, 2.36], [1.77, 5.35, 0.14], [1.09, 11.2, 0.09], [5.89, 13.61, 9.53], [12.44, 0.22, 9.95], [11.57, 2.85, 12.2], [7.99, 7.33, 13.45], [14.18, 3.97, 0.07], [14.27, 10.57, 10.4], [4.86, 0.96, 10.8], [2.98, 3.49, 5.54], [14.24, 3.62, 3.58], [0.58, 6.9, 1.72], [9.68, 13.79, 11.73], [9.67, 7.43, 5.79], [11.82, 10.71, 4.42], [1.17, 5.15, 4.96], [13.25, 5.24, 1.98], [11.06, 2.29, 9.85], [4.71, 6.79, 11.57], [0.42, 3.73, 9.1], [1.64, 8.21, 7.29], [4.27, 13.43, 0.08], [7.75, 0.28, 8.44], [12.6, 11.36, 2.15]], "Ge": [[9.9, 9.19, 3.95], [9.55, 4.17, 12.52], [0.08, 0.59, 0.73], [8.91, 1.16, 10.39], [14.01, 1.44, 8.58], [6.85, 9.5, 6.93], [4.74, 10.75, 7.34], [10.46, 0.88, 13.52], [2.41, 2.83, 7.83], [1.64, 9.14, 9.6], [9.1, 12.15, 0.46], [11.75, 8.14, 6.92], [5.62, 1.69, 5.0], [8.76, 3.75, 5.2], [8.86, 1.51, 1.01], [6.62, 2.22, 7.38], [9.57, 1.44, 4.73], [4.9, 11.43, 1.39], [13.78, 0.66, 12.11], [2.45, 0.69, 10.72], [11.81, 9.44, 0.7], [4.88, 7.76, 9.36]], "Te": [[1.49, 12.46, 7.33], [13.62, 4.68, 6.54], [10.27, 7.71, 1.83], [4.04, 10.3, 9.85], [13.02, 5.48, 12.81], [4.82, 13.38, 7.14], [7.46, 2.81, 11.79], [2.08, 7.33, 11.51], [13.26, 1.02, 6.13], [3.28, 9.73, 0.17], [4.75, 3.07, 9.21], [6.62, 3.85, 3.73], [4.59, 11.95, 3.87], [5.29, 6.72, 1.09], [5.35, 0.82, 1.54], [8.25, 4.22, 7.7], [9.06, 4.3, 0.61], [7.27, 10.17, 1.17], [13.51, 11.6, 8.08], [13.8, 14.04, 3.1], [13.92, 8.08, 14.12], [7.51, 9.74, 10.61], [1.57, 3.02, 11.5], [1.89, 1.23, 4.66], [10.68, 0.22, 6.77], [9.43, 6.5, 11.35], [4.21, 2.74, 14.39], [12.42, 13.64, 13.88], [12.47, 8.7, 10.82], [11.06, 1.71, 2.59], [13.47, 8.77, 5.01], [10.61, 9.87, 8.63], [10.54, 5.44, 4.37], [8.79, 11.2, 6.77], [4.68, 6.27, 5.84], [13.08, 6.63, 8.59], [10.39, 10.42, 13.28], [7.56, 14.41, 4.25], [7.5, 12.94, 12.9], [1.3, 13.28, 11.93]]}}, "density": {"method": "The volume that VASP's r²SCAN+rVV10 gave after the learned potential's quench.", "known_error": "It was about 4% under the measured density in 32 chalcogenide glasses and films.", "g_per_cm3": 5.2}, "thermal_conductivity": {"method": "Calculated by the harmonic theory of Allen and Feldman, in r²SCAN+rVV10 without spin, by our plane-wave PAW DFT code. That relaxed the cell's atoms again at its volume, to 0.003 eV/Å, and found its force constants by perturbation theory, at 300 eV and Γ. They were interpolated to 4×4×4 wavevectors. The long-ranged forces of the Born charges are left out in this cell, where the filled and empty levels at that k-point, which may be a defect's, lie within 0.5 eV, and the levels there are smeared by 0.05 eV. A mode's diffusivity sums its couplings to the others by the heat flux, and we gave that sum's delta function a Gaussian's standard deviation of 0.37 meV, which is four spacings of the lower half of the modes. The modes have Bose–Einstein statistics, and the structure is frozen at every temperature. Anharmonicity, the long free paths of sound waves, any electrons' heat and a film's interfaces are left out.", "known_error": "It usually reads low, and it failed its check on changes. For about 35 chalcogenide glasses and films at room temperature, it gave a median of about 0.75 of the measured value, and 0.6 to 1.15 for eight in ten. Most bulk selenides read about 0.7, as did Ge₂Sb₂Te₅, the best-measured film, while one laboratory's films and two Te-rich glasses mostly read high. It followed the changes among bulk Ge–Ga–Se glasses, but among like tellurides it did worse than assuming none. Other temperatures are unchecked, and many such glasses soften or crystallise below 600 K.", "at_300_k_w_per_m_k": 0.129, "along_x_y_and_z_at_300_k_w_per_m_k": [0.153, 0.113, 0.12], "by_temperature_w_per_m_k": {"100 K": 0.12, "150 K": 0.125, "200 K": 0.127, "250 K": 0.128, "300 K": 0.129, "400 K": 0.129, "500 K": 0.13, "600 K": 0.13}}, "run_times": ["r²SCAN+rVV10 relaxation, perturbation theory and Allen–Feldman sums in our DFT code (100 atoms): 1,001 s on 16 vCPUs (AMD EPYC)."]}